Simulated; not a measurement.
{"formula": "Tl2P2S6", "space_group": "Immm", "property": "lattice thermal conductivity", "of": {"temperature_K": 300}, "method": {"name": "the phonons' Boltzmann equation with three-phonon, four-phonon and isotope scattering, and wave-like tunnelling between branches, on forces from r²SCAN", "program": "The DFT code, phono3py 4.13 and FourPhonon 1.3, with our own scripts for the force constants", "known_error": "In our tests near 300 K, some in PBEsol, crystals that were too anharmonic for this method or had imaginary modes came out at 0.3 to 4 times the measured value."}, "notes": ["Wavevectors q are in the reciprocal axes of the conventional cell.", "The vibrations are calculated without spin–orbit coupling, which can shift them with such heavy atoms.", "The remaining notes are on the crystal's structure and ground state.", "The gap in r²SCAN is typically 20 to 30% too narrow, by our tests."], "caution": "Some of these results are doubtful; see the notes after them.", "values": {"conductivity_W_per_m_K": null}, "structure": {"cell": {"a": 6.982, "b": 8.075, "c": 9.08}, "sites": [["Tl", "4g", 0, 0.2592, 0], ["P", "4i", 0, 0, 0.3374], ["S", "4h", 0, 0.1927, 0.5], ["S", "8m", 0.2406, 0, 0.2227]], "relaxed_in": "r²SCAN", "starting_structure": "a measured one from the Crystallography Open Database"}, "ground_state": {"method": "r²SCAN", "program": "dft", "energy_above_hull_meV_per_atom": 0, "magnetic_order": "none"}, "notes_on_the_results": {"notes": ["The conductivity isn't settled, since at 300 K the calculated widths of its phonons are on average 14.1% of their frequencies, and we trust this perturbation theory only up to 8%. Without four-phonon scattering, whose calculated rates are unsure once they are so high, the mean width would be 6.8%. The fitted force constants give no imaginary phonon.", "The solution itself came to 0.30 W/(m K), as a mean over directions. That and the figures below may be far off, and count as no values. In our tests, crystals that were too anharmonic mostly came out at 0.4 to 0.9 times their measured conductivities, but CuI at 4 times. The force constants were fitted to the forces in 128 randomly displaced supercells, with Born charges found by perturbation theory with r²SCAN.", "By direction, the solution came to 0.34 W/(m K) along a, 0.21 along b and 0.36 along c.", "The heat capacity is 1.41 MJ/(m³ K). In displacements as large as classical thermal motion's, the cubic forces are 17% of the harmonic ones. The strongest bonds set that figure, which says little of a loosely held atom. Over all the modes, most of which carry little heat, the phonons' widths are on average 14.1% of their frequencies, and would be 6.8% without four-phonon scattering. Four-phonon collisions make 44% of the scattering of those that carry the heat.", "Half of the heat is carried by phonons below 29 cm⁻¹, and nine tenths below 387, in a spectrum that reaches 667 and whose widest gap runs from 415 to 510. Half is carried by free paths of over 2.3 nm, in modes that hold 1.9% of the heat capacity. Half is carried by phonons that are faster than 1.1 km/s, and half by those that live longer than 2.9 ps. These medians follow whichever modes still carry the heat, so more scattering can raise them.", "By frequency, in steps of 100 cm⁻¹ from zero, the shares of the heat are 68, 7, 10, 6, 0 and 7%, with 2% above 600. By branch, counted from the lowest at each wavevector, the first 6 carry 14, 19, 16, 2, 7 and 2%, and the other 24 together 41%.", "These are the 8 modes with the largest shares of the heat on this mesh of 882 wavevectors, each with its number of equivalent wavevectors, its frequency, speed and lifetime, and their joint share: branch 2 at q = (0, 1/7, 1/7), ×4, 11 cm⁻¹, 1.3 km/s, 28 ps, 3.2%; branch 3 at q = (0, 1/7, 0), ×2, 12 cm⁻¹, 2.1 km/s, 17 ps, 3.1%; branch 3 at q = (1/9, 0, 0), ×2, 15 cm⁻¹, 2.6 km/s, 12 ps, 3.0%; branch 3 at q = (0, 0, 1/7), ×2, 16 cm⁻¹, 2.9 km/s, 7.6 ps, 2.2%; branch 3 at q = (1/9, 0, 1/7), ×4, 20 cm⁻¹, 2.4 km/s, 5.5 ps, 2.0%; branch 3 at q = (1/9, 1/7, 0), ×4, 17 cm⁻¹, 2.1 km/s, 6.3 ps, 1.9%; branch 3 at q = (0, 1/7, 1/7), ×4, 20 cm⁻¹, 2.3 km/s, 5.5 ps, 1.9%; branch 2 at q = (1/9, 1/7, 0), ×4, 12 cm⁻¹, 1.5 km/s, 13 ps, 1.9%. The modes nearest Γ also stand for the longer waves that the mesh misses, so their shares, and those of the lowest frequencies, depend on the mesh. The four-phonon rates are sampled at random, so the lifetime and share of a mode that is scattered mostly that way can be far off.", "It would be 74% higher without four-phonon scattering, 2% higher with one isotope of each element, and the same by relaxation times, which treat every collision as resisting the flow. Tunnelling between modes gives 40% of it, or 0.12 W/(m K), which is left out of the shares of the heat above. Our own correction for the longest sound waves, which phono3py's mesh samples poorly, gives 7% of the conductivity. In grains of 100 nm, whose walls scatter every phonon, it is 0.29 W/(m K), or 97% as much. That includes 0.12 W/(m K) of tunnelling, which was calculated again with the walls' scattering added to the modes' widths. Of the heat in those grains, tunnelling aside, half is carried below 34 cm⁻¹ and nine tenths below 517, and the lowest three branches carry 44%. With tunnelling, the conductivity within such a grain is 0.32 W/(m K) along a, 0.20 along b and 0.35 along c. Tunnelling isn't calculated again for the mean values without four-phonon scattering and with one isotope of each element, but is held at 0.12 W/(m K).", "By the fitted force constants, the lowest optical mode at Γ is 21 cm⁻¹, moving the atoms mostly along a, with 99% of its kinetic energy on Tl; and the lowest mode of the waves that double the cell, at q = (0, 1/2, 1/2), is 18 cm⁻¹, moving the atoms mostly along a, with 88% of its kinetic energy on Tl. Under 40 cm⁻¹ the fit can be off by tens of cm⁻¹, and can hide a weak instability. A mode can be low because its atoms are heavy, so these shares needn't show which atom is held most loosely.", "At 300 K its phonons are strongly damped. Heat then also shifts their frequencies, which is left out, and can change the value by a third or more.", "A separate calculation of its harmonic spectrum, by frozen waves, found no imaginary mode at its own wavevectors."]}, "run_times": {"this_property": ["Drawing of randomly displaced supercells: 2 s on 4 vCPUs (AMD EPYC).", "r²SCAN single point, 98 runs: from 7 s (50 atoms, 6 k-points) to 15 s (50 atoms, 9 k-points) on 16 vCPUs (AMD EPYC), summing to 16 min.", "r²SCAN single point, 34 runs: from 13 s (30 atoms, 9 k-points) to 24 s (40 atoms, 6 k-points) on 4 vCPUs (AMD EPYC), summing to 11 min.", "r²SCAN DFPT permittivity and Born charges with their ground state (10 atoms, 72 k-points, 180-point k-mesh for the density and further k-points of its own for the field's response): 21 s on 16 vCPUs (AMD EPYC).", "phono3py and FourPhonon, phonon Boltzmann transport with three-phonon scattering and randomly sampled four-phonon processes, after a fit of force constants to given forces (10 atoms, 882 three-phonon q-points): 2.4 min on 16 vCPUs (Intel Xeon).", "Together these used 5.8 vCPU-hours."]}}